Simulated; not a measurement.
{"formula": "K2Ce2SnSe6", "space_group": "C2/m", "property": "electric field gradients and quadrupole couplings", "method": {"name": "r²SCAN+rVV10", "program": "dft", "known_error": "In our tests on 74 crystals, 83 quadrupole couplings of various elements lay typically 10% from the measured ones, and within 25% four times in five, though small ones can be far off."}, "notes": ["The gradients are for atoms at rest. Vzz is the tensor's principal value of largest size. A coupling is the size of eQVzz/h, for the isotope's tabulated quadrupole moment Q (Stone, IAEA, INDC(NDS)-0833, 2021). A site's number counts its element's sites in the structure's order.", "Spin–orbit coupling is left out, which can move the gradients at and beside Ce and Sn. In our tests it moved some heavy elements' by next to nothing, and Bi's in Bi₂Se₃ by over half.", "The remaining notes are on the crystal's structure and ground state.", "r²SCAN leaves the 4f electron of trivalent Ce at the Fermi level, which can make an insulator a metal. A partly filled 4f shell has several states in r²SCAN, and a calculation can end in one that is up to 0.1 eV per atom above the lowest."], "caution": "The crystal's structure or ground state is in some doubt; see the notes after the results.", "values": {"sites": {"K": {"Vzz_1e21_V_per_m2": -1.1, "asymmetry": 0.45, "Vzz_axis": "at 50° to its shortest bond (to Se)", "isotope": "39K", "quadrupole_coupling_size_MHz": 1.6, "highest_NQR_line_MHz": 0.827}, "Ce": {"Vzz_1e21_V_per_m2": null}, "Sn": {"Vzz_1e21_V_per_m2": -2.29, "asymmetry": 0.24}, "Se1": {"Vzz_1e21_V_per_m2": 9.82, "asymmetry": 0.05}, "Se2": {"Vzz_1e21_V_per_m2": 9.56, "asymmetry": 0.04}}}, "structure": {"cell": {"a": 7.361, "b": 12.771, "c": 7.887, "beta": 107.21}, "sites": [["K", "4g", 0, 0.1613, 0], ["Ce", "4h", 0, 0.3341, 0.5], ["Sn", "2c", 0, 0, 0.5], ["Se", "4i", 0.2788, 0, 0.2948], ["Se", "8j", 0.2365, 0.173, 0.7037]], "relaxed_in": "r²SCAN+rVV10", "starting_structure": "a calculated one from the Alexandria database"}, "ground_state": {"method": "r²SCAN+rVV10", "program": "dft", "energy_above_hull_meV_per_atom": 75, "magnetic_order": "none"}, "notes_on_the_results": {"notes": ["In 10²¹ V/m², Vzz comes out as +6.04 (asymmetry 0.02) at Ce. That isn't given as a value, since the f shell may be partly filled, and this calculation can't be relied on for which of its orbitals are filled.", "The remaining notes are on the crystal's structure and ground state.", "In r²SCAN+rVV10, a gap as narrow as this crystal's is often half the real one, or less.", "Its Ce comes out tetravalent, with no moment, which is doubtful in a compound without N, O, F or Cl: in our tests Ce was trivalent in all 30 such compounds that had a gap and a measured structure, though most of their formulas ask for that. So the real crystal, if it exists, may have moments on Ce, and then a narrower gap or none, whatever the method's usual error."]}, "run_times": {"this_property": ["r²SCAN+rVV10 single point with electric field gradients (11 atoms, 108 k-points): 32 s on 16 vCPUs (Intel Xeon)."]}}